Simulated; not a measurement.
{"series": "Substitutional N at the 90° Shockley partial (single period) in diamond-cubic elements", "what_changes": "the host", "about": "These values are gathered from the members' own records, and the series may have further members that aren't given here. A pair of members is compared in the methods that have both. The methods disagree on it if two put it in opposite orders, each by more than any stated margin, and it's otherwise too close to tell if one is within that margin. Signs are counted likewise. A percentage is null where the mean size is within the margin. Agreement between methods doesn't show that they're right.", "quantities": [{"quantity": "the binding energy at the best place found, with the Fermi level at mid-gap unless a note says otherwise, in eV (positive for attraction)", "methods_and_checks": ["Plane-wave PAW DFT, on periodic arrays of dislocations 1 to 4 nm apart. r²SCAN relaxed the structures, and the other methods are single points. This kind of calculation missed its small check against measurements. In Si, r²SCAN binds neutral O 44% and neutral B 90% more strongly than measured, and neutral Au 53% more weakly, though measurements average over sites. A weaker check of sites, mostly against images of nitride alloys, passed with 9 of 10: in eight cases in GaN, AlN and diamond (four from one experiment) r²SCAN puts the solute on the observed side of the core, as its size alone would, and in GaN it picks the dislocation that gathers more Al, but not the one that gathers more Mg. Binding energies in other hosts, and the charge levels, are unchecked."], "members": [{"member": "Si", "note": "Its record lists doubts.", "r²SCAN": 1.32, "HSE06": 1.33, "dielectric-dependent r²SCAN hybrid": 1.34}, {"member": "Ge", "note": "Its charge is −1 at the core and −1 in the perfect crystal. Its record lists doubts.", "r²SCAN": 1.38, "HSE06": 1.39, "dielectric-dependent r²SCAN hybrid": 1.39}], "agreement": {"margin": 0.03, "all methods": {"on_each_member's_sign": {"agree": 2, "disagree": 0}, "on_each_pair's_order": {"agree": 1, "disagree": 0}}, "HSE06 against r²SCAN": {"on_each_member's_sign": {"agree": 2, "disagree": 0}, "on_each_pair's_order": {"agree": 1, "disagree": 0}, "mean_difference": 0.01, "mean_absolute_difference_as_percent_of_the_mean_size": 0.7, "mean_absolute_difference_in_changes_between_members_as_percent_of_their_mean_size": 0.0}, "dielectric-dependent r²SCAN hybrid against r²SCAN": {"on_each_member's_sign": {"agree": 2, "disagree": 0}, "on_each_pair's_order": {"agree": 1, "disagree": 0}, "mean_difference": 0.015, "mean_absolute_difference_as_percent_of_the_mean_size": 1.1, "mean_absolute_difference_in_changes_between_members_as_percent_of_their_mean_size": 16.7}}}]}